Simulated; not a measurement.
{"formula": "VFe2Al5", "space_group": "I4/mmm", "property": "magnetic ground state among collinear orders", "method": {"name": "r²SCAN", "program": "dft", "known_error": "On metals of V to Ni other than oxides and halides in our tests, it told rightly whether a magnet has a net moment or is an antiferromagnet in 82 of 96, made strong magnets' net moments 14% too large on average, and gave moments to 13 of 22 that have no magnetic order. Its competing phases and elements may have used any of our builds. Put on one zero, their energies agreed within 0.13 meV per atom in nine of ten, but about one magnetic run in fifty ended in another state."}, "notes": ["The moments are spins alone, and a site's is that within a sphere whose radius is about 0.4 of its atom's shortest bond.", "A label such as Al2 counts that element's sites, in the structure's order.", "r²SCAN puts the magnetic metals Cr, Fe and Co too low in energy beside many of their compounds, so one that has been made can seem unstable, most of all where that element is among its competing phases.", "Plain r²SCAN's moments in the antiferromagnetic metals that we tested were about right where the measured ones are large, but 1 to 2 μB too high where those are about 2 μB or less. Plain r²SCAN also gives moments, small or large, to many metals that have no magnetic order."], "caution": "Some of these results are doubtful; see the notes after them.", "structure": {"cell": {"a": 3.765, "c": 15.347}, "sites": [["V", "2a", 0, 0, 0], ["Fe", "4e", 0, 0, 0.2504], ["Al", "2b", 0, 0, 0.5], ["Al", "8g", 0, 0.5, 0.133]], "relaxed_in": "r²SCAN", "starting_structure": "a guess, made by putting other elements into a known structure and scaling its cell"}, "values": {"magnetic_order": "antiferromagnetic", "kind_of_order_is_decided_in_this_method": false, "net_moment_μB_per_formula_unit": 0.0, "site_moments_μB": {"Fe": [2.4, -2.4], "Al2": [0.05, -0.05]}, "list_of_orders": [{"order": "the ground state's order", "energy_meV_per_magnetic_atom": -3.0}, {"order": "parallel spins on Fe with V opposed (0.6 μB on V)", "energy_meV_per_magnetic_atom": 0}, {"order": "spins opposed in all of the Fe–Fe pairs at 2.67 Å, none of the V–V pairs at 3.77 Å and none of the Fe–V pairs at 3.83 Å (1.0 μB on V)", "energy_meV_per_magnetic_atom": 41}]}, "ground_state": {"method": "r²SCAN", "program": "dft", "energy_above_hull_meV_per_atom": 48}, "notes_on_the_results": {"notes": ["By their coarse meshes of k-points, the list's energies can be several meV off.", "The magnetic order is undecided, since the lowest states are too close to rank with confidence. One of them has a net moment of 4.0 μB per formula unit, and the values are for another. Spins are parallel out to 7.53 Å, and opposed in all of the Fe–Fe pairs at 7.66 Å and in all at 7.68 Å. The spins form alternating (001) layers, 7.7 Å apart.", "This is the lowest state found from 23 collinear starts. The list's distances and energies, per Fe, are from rougher runs with fewer k-points, on the structure relaxed from parallel spins. With the two compared states relaxed and with the full k-points, this state lies 1.2 meV per Fe below the state whose large Fe spins are parallel. The list leaves out further states, from +58 up."]}}